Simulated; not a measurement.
{"formula": "GaAs", "space_group": "F-43m", "property": "the band gap as a Kohn–Sham gap plus an explicit derivative discontinuity", "method": {"name": "the GLLB-SC potential, starting from the crystal as relaxed in r²SCAN", "program": "GPAW 26.7.0", "run_in": "GLLB-SC", "in_general": "Kuisma and colleagues' potential (2010) models exact exchange, and jumps when an electron is added. It runs self-consistently on the ground state's structure, in any antiferromagnetic order, without spin–orbit coupling. Against measured gaps (Tran and Blaha's list, 2017), at measured cells, ours err by 0.35 eV without bias for 29 common s–p semiconductors. They average 0.8 eV too high for 19 wide-gap insulators, and 0.9 too low for four copper(I) compounds. GPAW gives the levels and the discontinuity, and our own scripts find the band edges. Any check in JDFTx uses pseudopotentials from an atomic solver of our own, since it can't read GPAW's files."}, "structure": {"cell": {"a": 5.666}, "sites": [["Ga", "4a", 0, 0, 0], ["As", "4c", 0.25, 0.25, 0.25]], "relaxed_in": "r²SCAN", "starting_structure": "a measured one from the Crystallography Open Database"}, "values": {"band_gap_in_GLLB-SC_in_eV": 0.98, "excess_of_the_least_direct_gap_over_the_band_gap_in_GLLB-SC_in_eV": 0}, "notes_on_the_results": {"notes": ["Band gap in GLLB-SC, by GPAW, on the structure that r²SCAN gave: 0.98 eV, direct, at Γ.", "The Kohn–Sham levels lie 0.75 eV apart, and the derivative discontinuity raises the empty ones by 0.24 eV.", "Band gap in r²SCAN itself, by our DFT code in the ground state: 0.96 eV, direct, at Γ."]}, "run_times": {"this_calculation": ["GPAW, GLLB-SC ground state and band-edge search (2 atoms, 7×7×7 k-mesh): 10 s on 16 vCPUs (AMD EPYC)."]}}